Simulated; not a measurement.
{"series": "HBr splitting across the bonds of amorphous Si₄O₅N₂", "what_changes": "the bond", "about": "These values are gathered from the members' own records, and the series may have further members that aren't given here. A pair of members is compared in the methods that have both. The methods disagree on it if two put it in opposite orders, each by more than any stated margin, and it's otherwise too close to tell if one is within that margin. Signs are counted likewise. A percentage is null where the mean size is within the margin. Agreement between methods doesn't show that they're right.", "quantities": [{"quantity": "the lowest top over the free gas, in eV", "methods_and_checks": ["Plane-wave PAW DFT in VASP 6.6.1, at Γ, in periodic amorphous cells with no surface, which a learned potential quenched or annealed and DFT relaxed. The learned potential PET-MAD searched the bonds, and r²SCAN+rVV10 repeated a few. The other methods are single points at its structures. A molecule H–Y splits across a bond M–X, to give M–Y and X–H. It reacts, with no second one to help it, and energies have no zero-point term. A top is a path's highest saddle, and its barrier counts from the lowest minimum found before it, inside the film. A lowest value is among the few bonds that DFT repeated, and a typical one is a mean over about three near the potential's median. Energies over the free gas include the strain of making room in a cell of fixed volume, which a surface would spare, and which can outweigh the bonds' own energies in a dense film or for a large molecule. At a metal, Y usually ends among several cations, of which M is only one and needn't be the nearest, so a film's different bonds can give much the same products. In a silicate X may have no second Si, so that the reaction there cuts no bridge between two Si. These reactions missed our thin check against measurements: the lowest energies of reaction were about 1.1 eV (530%) too low, the measured ones lay between our lowest and typical ones, and one of three orders was wrong. In small molecules all four functionals put such tops about 0.2 eV (15%) under CCSD(T)'s, so their agreement doesn't bound the error. A typical value is also unsure by about 0.2 eV (11 to 27%), from the choice of bonds. In films with a metal, a harder search moved values by up to 0.4 eV (about half their size), and a large molecule's typical ones by far more."], "members": [{"member": "Si–N", "note": "M and X stay bonded.", "r²SCAN+rVV10": -0.22, "r²SCAN": 0.14, "rev-vdW-DF2": -0.17, "PBE0-D3(BJ)": -0.27}, {"member": "Si–O", "r²SCAN+rVV10": -0.08, "r²SCAN": 0.28, "rev-vdW-DF2": 0.0, "PBE0-D3(BJ)": -0.09}], "agreement": {"margin": 0.1, "all methods": {"on_each_member's_sign": {"agree": 0, "disagree": 1, "too_close_to_tell": 1}, "on_each_pair's_order": {"agree": 1, "disagree": 0}}, "r²SCAN against r²SCAN+rVV10": {"on_each_member's_sign": {"agree": 0, "disagree": 1, "too_close_to_tell": 1}, "on_each_pair's_order": {"agree": 1, "disagree": 0}, "mean_difference": 0.36, "mean_absolute_difference_as_percent_of_the_mean_size": 240.0, "mean_absolute_difference_in_changes_between_members_as_percent_of_their_mean_size": 0.0}, "rev-vdW-DF2 against r²SCAN+rVV10": {"on_each_member's_sign": {"agree": 1, "disagree": 0, "too_close_to_tell": 1}, "on_each_pair's_order": {"agree": 1, "disagree": 0}, "mean_difference": 0.065, "mean_absolute_difference_as_percent_of_the_mean_size": 43.3, "mean_absolute_difference_in_changes_between_members_as_percent_of_their_mean_size": 21.4}, "PBE0-D3(BJ) against r²SCAN+rVV10": {"on_each_member's_sign": {"agree": 1, "disagree": 0, "too_close_to_tell": 1}, "on_each_pair's_order": {"agree": 1, "disagree": 0}, "mean_difference": -0.03, "mean_absolute_difference_as_percent_of_the_mean_size": 20.0, "mean_absolute_difference_in_changes_between_members_as_percent_of_their_mean_size": 28.6}}}, {"quantity": "the barrier at the bond with the lowest top, in eV", "methods_and_checks": ["Plane-wave PAW DFT in VASP 6.6.1, at Γ, in periodic amorphous cells with no surface, which a learned potential quenched or annealed and DFT relaxed. The learned potential PET-MAD searched the bonds, and r²SCAN+rVV10 repeated a few. The other methods are single points at its structures. A molecule H–Y splits across a bond M–X, to give M–Y and X–H. It reacts, with no second one to help it, and energies have no zero-point term. A top is a path's highest saddle, and its barrier counts from the lowest minimum found before it, inside the film. A lowest value is among the few bonds that DFT repeated, and a typical one is a mean over about three near the potential's median. Energies over the free gas include the strain of making room in a cell of fixed volume, which a surface would spare, and which can outweigh the bonds' own energies in a dense film or for a large molecule. At a metal, Y usually ends among several cations, of which M is only one and needn't be the nearest, so a film's different bonds can give much the same products. In a silicate X may have no second Si, so that the reaction there cuts no bridge between two Si. These reactions missed our thin check against measurements: the lowest energies of reaction were about 1.1 eV (530%) too low, the measured ones lay between our lowest and typical ones, and one of three orders was wrong. In small molecules all four functionals put such tops about 0.2 eV (15%) under CCSD(T)'s, so their agreement doesn't bound the error. A typical value is also unsure by about 0.2 eV (11 to 27%), from the choice of bonds. In films with a metal, a harder search moved values by up to 0.4 eV (about half their size), and a large molecule's typical ones by far more."], "members": [{"member": "Si–N", "note": "M and X stay bonded.", "r²SCAN+rVV10": 0.22, "r²SCAN": 0.22, "rev-vdW-DF2": 0.22, "PBE0-D3(BJ)": 0.19}, {"member": "Si–O", "r²SCAN+rVV10": 0.35, "r²SCAN": 0.36, "rev-vdW-DF2": 0.38, "PBE0-D3(BJ)": 0.36}], "agreement": {"margin": 0.1, "all methods": {"on_each_member's_sign": {"agree": 2, "disagree": 0}, "on_each_pair's_order": {"agree": 1, "disagree": 0}}, "r²SCAN against r²SCAN+rVV10": {"on_each_member's_sign": {"agree": 2, "disagree": 0}, "on_each_pair's_order": {"agree": 1, "disagree": 0}, "mean_difference": 0.005, "mean_absolute_difference_as_percent_of_the_mean_size": 1.8, "mean_absolute_difference_in_changes_between_members_as_percent_of_their_mean_size": 7.7}, "rev-vdW-DF2 against r²SCAN+rVV10": {"on_each_member's_sign": {"agree": 2, "disagree": 0}, "on_each_pair's_order": {"agree": 1, "disagree": 0}, "mean_difference": 0.015, "mean_absolute_difference_as_percent_of_the_mean_size": 5.3, "mean_absolute_difference_in_changes_between_members_as_percent_of_their_mean_size": 23.1}, "PBE0-D3(BJ) against r²SCAN+rVV10": {"on_each_member's_sign": {"agree": 2, "disagree": 0}, "on_each_pair's_order": {"agree": 1, "disagree": 0}, "mean_difference": -0.01, "mean_absolute_difference_as_percent_of_the_mean_size": 7.0, "mean_absolute_difference_in_changes_between_members_as_percent_of_their_mean_size": 30.8}}}, {"quantity": "the lowest energy of reaction, in eV", "methods_and_checks": ["Plane-wave PAW DFT in VASP 6.6.1, at Γ, in periodic amorphous cells with no surface, which a learned potential quenched or annealed and DFT relaxed. The learned potential PET-MAD searched the bonds, and r²SCAN+rVV10 repeated a few. The other methods are single points at its structures. A molecule H–Y splits across a bond M–X, to give M–Y and X–H. It reacts, with no second one to help it, and energies have no zero-point term. A top is a path's highest saddle, and its barrier counts from the lowest minimum found before it, inside the film. A lowest value is among the few bonds that DFT repeated, and a typical one is a mean over about three near the potential's median. Energies over the free gas include the strain of making room in a cell of fixed volume, which a surface would spare, and which can outweigh the bonds' own energies in a dense film or for a large molecule. At a metal, Y usually ends among several cations, of which M is only one and needn't be the nearest, so a film's different bonds can give much the same products. In a silicate X may have no second Si, so that the reaction there cuts no bridge between two Si. These reactions missed our thin check against measurements: the lowest energies of reaction were about 1.1 eV (530%) too low, the measured ones lay between our lowest and typical ones, and one of three orders was wrong. In small molecules all four functionals put such tops about 0.2 eV (15%) under CCSD(T)'s, so their agreement doesn't bound the error. A typical value is also unsure by about 0.2 eV (11 to 27%), from the choice of bonds. In films with a metal, a harder search moved values by up to 0.4 eV (about half their size), and a large molecule's typical ones by far more."], "members": [{"member": "Si–N", "r²SCAN+rVV10": -1.57, "r²SCAN": -1.24, "rev-vdW-DF2": -1.46, "PBE0-D3(BJ)": -1.6}, {"member": "Si–O", "r²SCAN+rVV10": -0.47, "r²SCAN": -0.1, "rev-vdW-DF2": -0.43, "PBE0-D3(BJ)": -0.49}], "agreement": {"margin": 0.1, "all methods": {"on_each_member's_sign": {"agree": 1, "disagree": 0, "too_close_to_tell": 1}, "on_each_pair's_order": {"agree": 1, "disagree": 0}}, "r²SCAN against r²SCAN+rVV10": {"on_each_member's_sign": {"agree": 1, "disagree": 0, "too_close_to_tell": 1}, "on_each_pair's_order": {"agree": 1, "disagree": 0}, "mean_difference": 0.35, "mean_absolute_difference_as_percent_of_the_mean_size": 34.3, "mean_absolute_difference_in_changes_between_members_as_percent_of_their_mean_size": 3.6}, "rev-vdW-DF2 against r²SCAN+rVV10": {"on_each_member's_sign": {"agree": 2, "disagree": 0}, "on_each_pair's_order": {"agree": 1, "disagree": 0}, "mean_difference": 0.075, "mean_absolute_difference_as_percent_of_the_mean_size": 7.4, "mean_absolute_difference_in_changes_between_members_as_percent_of_their_mean_size": 6.4}, "PBE0-D3(BJ) against r²SCAN+rVV10": {"on_each_member's_sign": {"agree": 2, "disagree": 0}, "on_each_pair's_order": {"agree": 1, "disagree": 0}, "mean_difference": -0.025, "mean_absolute_difference_as_percent_of_the_mean_size": 2.5, "mean_absolute_difference_in_changes_between_members_as_percent_of_their_mean_size": 0.9}}}, {"quantity": "a typical top over the free gas, in eV", "methods_and_checks": ["Plane-wave PAW DFT in VASP 6.6.1, at Γ, in periodic amorphous cells with no surface, which a learned potential quenched or annealed and DFT relaxed. The learned potential PET-MAD searched the bonds, and r²SCAN+rVV10 repeated a few. The other methods are single points at its structures. A molecule H–Y splits across a bond M–X, to give M–Y and X–H. It reacts, with no second one to help it, and energies have no zero-point term. A top is a path's highest saddle, and its barrier counts from the lowest minimum found before it, inside the film. A lowest value is among the few bonds that DFT repeated, and a typical one is a mean over about three near the potential's median. Energies over the free gas include the strain of making room in a cell of fixed volume, which a surface would spare, and which can outweigh the bonds' own energies in a dense film or for a large molecule. At a metal, Y usually ends among several cations, of which M is only one and needn't be the nearest, so a film's different bonds can give much the same products. In a silicate X may have no second Si, so that the reaction there cuts no bridge between two Si. These reactions missed our thin check against measurements: the lowest energies of reaction were about 1.1 eV (530%) too low, the measured ones lay between our lowest and typical ones, and one of three orders was wrong. In small molecules all four functionals put such tops about 0.2 eV (15%) under CCSD(T)'s, so their agreement doesn't bound the error. A typical value is also unsure by about 0.2 eV (11 to 27%), from the choice of bonds. In films with a metal, a harder search moved values by up to 0.4 eV (about half their size), and a large molecule's typical ones by far more."], "members": [{"member": "Si–N", "note": "It's over 3 bonds. The potential found a path of this reaction's own at only 11 of 24 random bonds. M and X stay bonded at 3 of them.", "r²SCAN+rVV10": 1.66, "r²SCAN": 2.04, "rev-vdW-DF2": 1.71, "PBE0-D3(BJ)": 1.62}, {"member": "Si–O", "note": "It's over 3 bonds. M and X stay bonded at 2 of them.", "r²SCAN+rVV10": 2.21, "r²SCAN": 2.61, "rev-vdW-DF2": 2.19, "PBE0-D3(BJ)": 2.14}], "agreement": {"margin": 0.1, "all methods": {"on_each_member's_sign": {"agree": 2, "disagree": 0}, "on_each_pair's_order": {"agree": 1, "disagree": 0}}, "r²SCAN against r²SCAN+rVV10": {"on_each_member's_sign": {"agree": 2, "disagree": 0}, "on_each_pair's_order": {"agree": 1, "disagree": 0}, "mean_difference": 0.39, "mean_absolute_difference_as_percent_of_the_mean_size": 20.2, "mean_absolute_difference_in_changes_between_members_as_percent_of_their_mean_size": 3.6}, "rev-vdW-DF2 against r²SCAN+rVV10": {"on_each_member's_sign": {"agree": 2, "disagree": 0}, "on_each_pair's_order": {"agree": 1, "disagree": 0}, "mean_difference": 0.015, "mean_absolute_difference_as_percent_of_the_mean_size": 1.8, "mean_absolute_difference_in_changes_between_members_as_percent_of_their_mean_size": 12.7}, "PBE0-D3(BJ) against r²SCAN+rVV10": {"on_each_member's_sign": {"agree": 2, "disagree": 0}, "on_each_pair's_order": {"agree": 1, "disagree": 0}, "mean_difference": -0.055, "mean_absolute_difference_as_percent_of_the_mean_size": 2.8, "mean_absolute_difference_in_changes_between_members_as_percent_of_their_mean_size": 5.5}}}, {"quantity": "a typical barrier, in eV", "methods_and_checks": ["Plane-wave PAW DFT in VASP 6.6.1, at Γ, in periodic amorphous cells with no surface, which a learned potential quenched or annealed and DFT relaxed. The learned potential PET-MAD searched the bonds, and r²SCAN+rVV10 repeated a few. The other methods are single points at its structures. A molecule H–Y splits across a bond M–X, to give M–Y and X–H. It reacts, with no second one to help it, and energies have no zero-point term. A top is a path's highest saddle, and its barrier counts from the lowest minimum found before it, inside the film. A lowest value is among the few bonds that DFT repeated, and a typical one is a mean over about three near the potential's median. Energies over the free gas include the strain of making room in a cell of fixed volume, which a surface would spare, and which can outweigh the bonds' own energies in a dense film or for a large molecule. At a metal, Y usually ends among several cations, of which M is only one and needn't be the nearest, so a film's different bonds can give much the same products. In a silicate X may have no second Si, so that the reaction there cuts no bridge between two Si. These reactions missed our thin check against measurements: the lowest energies of reaction were about 1.1 eV (530%) too low, the measured ones lay between our lowest and typical ones, and one of three orders was wrong. In small molecules all four functionals put such tops about 0.2 eV (15%) under CCSD(T)'s, so their agreement doesn't bound the error. A typical value is also unsure by about 0.2 eV (11 to 27%), from the choice of bonds. In films with a metal, a harder search moved values by up to 0.4 eV (about half their size), and a large molecule's typical ones by far more."], "members": [{"member": "Si–N", "note": "It's over 3 bonds. The potential found a path of this reaction's own at only 11 of 24 random bonds. M and X stay bonded at 3 of them.", "r²SCAN+rVV10": 1.66, "r²SCAN": 1.68, "rev-vdW-DF2": 1.66, "PBE0-D3(BJ)": 1.66}, {"member": "Si–O", "note": "It's over 3 bonds. M and X stay bonded at 2 of them.", "r²SCAN+rVV10": 0.87, "r²SCAN": 0.88, "rev-vdW-DF2": 0.81, "PBE0-D3(BJ)": 0.88}], "agreement": {"margin": 0.1, "all methods": {"on_each_member's_sign": {"agree": 2, "disagree": 0}, "on_each_pair's_order": {"agree": 1, "disagree": 0}}, "r²SCAN against r²SCAN+rVV10": {"on_each_member's_sign": {"agree": 2, "disagree": 0}, "on_each_pair's_order": {"agree": 1, "disagree": 0}, "mean_difference": 0.015, "mean_absolute_difference_as_percent_of_the_mean_size": 1.2, "mean_absolute_difference_in_changes_between_members_as_percent_of_their_mean_size": 1.3}, "rev-vdW-DF2 against r²SCAN+rVV10": {"on_each_member's_sign": {"agree": 2, "disagree": 0}, "on_each_pair's_order": {"agree": 1, "disagree": 0}, "mean_difference": -0.03, "mean_absolute_difference_as_percent_of_the_mean_size": 2.4, "mean_absolute_difference_in_changes_between_members_as_percent_of_their_mean_size": 7.6}, "PBE0-D3(BJ) against r²SCAN+rVV10": {"on_each_member's_sign": {"agree": 2, "disagree": 0}, "on_each_pair's_order": {"agree": 1, "disagree": 0}, "mean_difference": 0.005, "mean_absolute_difference_as_percent_of_the_mean_size": 0.4, "mean_absolute_difference_in_changes_between_members_as_percent_of_their_mean_size": 1.3}}}, {"quantity": "a typical energy of reaction, in eV", "methods_and_checks": ["Plane-wave PAW DFT in VASP 6.6.1, at Γ, in periodic amorphous cells with no surface, which a learned potential quenched or annealed and DFT relaxed. The learned potential PET-MAD searched the bonds, and r²SCAN+rVV10 repeated a few. The other methods are single points at its structures. A molecule H–Y splits across a bond M–X, to give M–Y and X–H. It reacts, with no second one to help it, and energies have no zero-point term. A top is a path's highest saddle, and its barrier counts from the lowest minimum found before it, inside the film. A lowest value is among the few bonds that DFT repeated, and a typical one is a mean over about three near the potential's median. Energies over the free gas include the strain of making room in a cell of fixed volume, which a surface would spare, and which can outweigh the bonds' own energies in a dense film or for a large molecule. At a metal, Y usually ends among several cations, of which M is only one and needn't be the nearest, so a film's different bonds can give much the same products. In a silicate X may have no second Si, so that the reaction there cuts no bridge between two Si. These reactions missed our thin check against measurements: the lowest energies of reaction were about 1.1 eV (530%) too low, the measured ones lay between our lowest and typical ones, and one of three orders was wrong. In small molecules all four functionals put such tops about 0.2 eV (15%) under CCSD(T)'s, so their agreement doesn't bound the error. A typical value is also unsure by about 0.2 eV (11 to 27%), from the choice of bonds. In films with a metal, a harder search moved values by up to 0.4 eV (about half their size), and a large molecule's typical ones by far more."], "members": [{"member": "Si–N", "note": "It's over 3 bonds. The potential found a path of this reaction's own at only 11 of 24 random bonds. M and X stay bonded at 3 of them.", "r²SCAN+rVV10": 1.26, "r²SCAN": 1.63, "rev-vdW-DF2": 1.31, "PBE0-D3(BJ)": 1.14}, {"member": "Si–O", "note": "It's over 3 bonds. M and X stay bonded at 2 of them.", "r²SCAN+rVV10": 1.68, "r²SCAN": 2.08, "rev-vdW-DF2": 1.64, "PBE0-D3(BJ)": 1.58}], "agreement": {"margin": 0.1, "all methods": {"on_each_member's_sign": {"agree": 2, "disagree": 0}, "on_each_pair's_order": {"agree": 1, "disagree": 0}}, "r²SCAN against r²SCAN+rVV10": {"on_each_member's_sign": {"agree": 2, "disagree": 0}, "on_each_pair's_order": {"agree": 1, "disagree": 0}, "mean_difference": 0.385, "mean_absolute_difference_as_percent_of_the_mean_size": 26.2, "mean_absolute_difference_in_changes_between_members_as_percent_of_their_mean_size": 7.1}, "rev-vdW-DF2 against r²SCAN+rVV10": {"on_each_member's_sign": {"agree": 2, "disagree": 0}, "on_each_pair's_order": {"agree": 1, "disagree": 0}, "mean_difference": 0.005, "mean_absolute_difference_as_percent_of_the_mean_size": 3.1, "mean_absolute_difference_in_changes_between_members_as_percent_of_their_mean_size": 21.4}, "PBE0-D3(BJ) against r²SCAN+rVV10": {"on_each_member's_sign": {"agree": 2, "disagree": 0}, "on_each_pair's_order": {"agree": 1, "disagree": 0}, "mean_difference": -0.11, "mean_absolute_difference_as_percent_of_the_mean_size": 7.5, "mean_absolute_difference_in_changes_between_members_as_percent_of_their_mean_size": 4.8}}}]}